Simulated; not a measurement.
{"formula": "Ti5Zn2C3", "space_group": "R-3m", "property": "optical response and colour of a metal", "method": {"name": "r²SCAN", "program": "dft", "known_error": "In our tests on 21 metals, its reflectance near 633 nm missed the measured one by 4 percentage points in the median, but by 19 to 28 in copper, TiN and AuAl₂, and in an earlier test by 38 in VN."}, "notes": ["The spectrum is that of independent particles, without local fields or spin–orbit coupling. The free electrons' damping isn't calculated, but taken as 0.1 eV. The transitions between bands are smeared by 0.1 eV, and their lifetimes, which would smooth peaks and dips, are left out.", "A reflectance is a flat surface's at normal incidence, and the colour is that of its mirror reflection in daylight. They and ε are means over polarisations. The film is free-standing and has that mean ε, and the sunlight is AM1.5G. The sphere is far smaller than the wavelength, and a value for a range is a mean over photon energy. The dip is the lowest clear local minimum from 390 to 750 nm, and its place is only rough.", "The lowest plasmon is taken as the first energy at which ε₁ rises through zero with an ε₂ under 2, or under 5 if that zero is sharp. The strongest peak of energy loss can lie far higher. Over 8 eV ε₁ often grazes zero, so the plasmon can be many eV wide, and another zero could have counted. Its energy hasn't been tested against measurement."], "values": {"unscreened_plasma_energy_of_free_electrons_eV": 3.75, "least_unscreened_plasma_energy_over_polarisations_eV": 1.5, "polarisation_of_plasmon_and_onset": "across c", "lowest_plasmon_eV": 12.97, "interband_onset_eV": null, "reflectance_percent": {"450 nm": 49, "550 nm": 38, "633 nm": 40, "650 nm": 40}, "permittivity_at_633_nm": {"ε1": 4.2, "ε2": 12}, "dip_in_reflectance": {"wavelength_nm": 550, "reflectance_percent": 38}, "interband_ε2": {"0.5 eV": 51, "0.75 eV": 50, "1 eV": 28, "1.25 eV": 22, "1.5 eV": 16, "2 eV": 12, "3 eV": 15, "5 eV": 11}, "colour_CIELAB": {"L*": 69, "a*": 4, "b*": -9, "C*": 10}, "sunlight_absorbed_by_an_opaque_piece_percent": 47, "daylight_through_a_10_nm_film_percent": 35, "width_of_hyperbolic_range_eV": 0.0, "absorption_of_a_small_sphere_in_water_um2_per_um3": {"400 to 700 nm": 14, "700 to 1350 nm": 7.8}, "mean_interband_ε2_from_800_to_2500_nm": 33}, "structure": {"cell": {"a": 3.056, "c": 48.248}, "sites": [["Ti", "3a", 0, 0, 0], ["Ti", "6c", 0, 0, 0.1906], ["Ti", "6c", 0, 0, 0.284], ["Zn", "6c", 0, 0, 0.0962], ["C", "3b", 0, 0, 0.5], ["C", "6c", 0, 0, 0.3603]], "relaxed_in": "r²SCAN", "starting_structure": "a calculated one, made by putting other elements into a structure from the Materials Project or the Crystallography Open Database and relaxing it with the learned potential PET-OMat"}, "ground_state": {"method": "r²SCAN", "program": "dft", "energy_above_hull_meV_per_atom": 44, "magnetic_order": "none"}, "notes_on_the_results": {"notes": ["The free electrons' plasma energy is 3.75 eV (4.5 across c and 1.5 along c). The plasmon is given for light polarised across c, where the crystal conducts best. That polarisation's ε₁ first rises through zero at 1.71 eV, but with an ε₂ of 11 that is too damped to count as a plasmon. The lowest zero that is sharp, or has little loss, is the plasmon at 12.97 eV.", "Up to 8 eV, the mean ε₂ of the transitions between bands has local peaks of 18 at 2.7 eV and 13 at 5.6 eV. For light polarised across c, the ε₂ of the transitions between bands is already over 1 at 0.3 eV, the lowest energy that is looked at, so no onset is given. A clear window, in which it stays under 1 just above the plasmon, is looked for only where the plasmon lies under 5 eV.", "At 633 nm, depending on the polarisation, it reflects 41% across c and 37% along c, a contrast of 5 points by the unrounded values.", "Between 0.5 and 5 eV, a small sphere of it in water absorbs with its most prominent peak at 1.76 eV, where its cross-section for each volume is 15 μm² per μm³ and ε is −2.0 + 11i for the polarisation that absorbs most. By 5 eV that cross-section has risen further, to 45. The sphere's plasmon needs ε₁ near −3.5 and a small ε₂.", "From 0.3 eV, the lowest energy that is looked at, to 1.32 eV, ε₁ is negative for one polarisation and positive for another, and that is the widest of several such stretches. But to count as hyperbolic it has to be larger in size than ε₂ in both, and no such range is 0.05 eV wide. Within that stretch it comes nearest at 0.44 eV, where ε is −63 + 76i across c and 27 + 53i along c."]}, "run_times": {"this_property": ["r²SCAN single point with independent-particle optics (10 atoms, 484 k-points, 117 bands, k·p interpolation between the k-points): 62 s on 4 vCPUs (AMD EPYC)."]}}